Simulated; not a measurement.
{"film": "amorphous In–Ga–Zn oxide (In:Ga:Zn = 10:1:1)", "defect": "a proton", "series": "Protons in whole cells of amorphous In–Ga–Zn oxides, from film to film", "method": "Plane-wave PAW DFT in our DFT code, at the one k-point (¼, ¼, ¼) and at the film's own fixed lattice. r²SCAN found the structures, with the middle of a smooth cutoff at 330 eV in the searches and then at 540 eV. HSE06, DD-PBE0 and HISS are single points at those structures, at 510 eV. DD-PBE0 has 1/ε∞ = 0.25 of exact exchange, by the film's calculated ε∞, and HISS is a double range-separated hybrid. An even number of electrons was relaxed without spin, and then tested for a lower magnetic state in r²SCAN, but not in the hybrids. \"HSE06, relaxed\" has each structure converged again in HSE06. The search alone was at the k-point (½, ½, ½). A site is named by the metals about its O in the perfect film. The proton was relaxed from three starts on every O, and from more on the lower ones, with no anneal of the film. The hydride was relaxed in holes throughout the cell, and again about the lowest. A minimum or a hop wasn't kept if its atoms that move over 0.5 Å are 20 or more, and form a chain across the cell, and so join their own images. A glass can relax for good when it's disturbed. So at low or limiting minima the defect was undone and the film relaxed, and any gain of over 0.05 eV was added back there, and at each minimum that is nearer to that film than to the first. That test can miss a gain, so a low site may still owe some of its depth to one. It can also find a gain that a form hadn't taken, which puts that form too high. At −1, H was also searched throughout the cell as a hydroxyl beside two electrons that metals trap, mostly by drawing two metals together as the O between them made way. That search was at (¼, ¼, ¼), and passed over any form whose undoing left the glass itself lower. Each such form has its own correction for images. It had no hops, so how fast it arises is unknown. Hops between those minima were then tried in rounds, the likeliest to carry the flow first, by nudged elastic bands or from guessed saddles, and each saddle was converged and relaxed down both sides. It gets the lesser of their gains, and lies no lower than either. A converged elastic band also joins its own ends, at its top, and a low one that failed to was run longer, with twice the images. A band can step over a narrow saddle or a gain, or pass through a minimum or a hop that spans the cell, and so may join its ends too low. The search paired only minima whose O lie within 3.5 Å in the perfect film, and tried at most two hops between two O. But the film can shift two O together, so a last stage also allowed pairs whose O lie further apart, and any hop that was guessed to be low. It tried those that were likely to lower the way across, in up to six rounds. The long-range barrier is the top of the lowest way that was found from a site to its own periodic image, over the cell's lowest site, without the zero-point energy. The diffusivity D is that of one defect in equilibrium on the whole periodic network, as the mean of three axes. The search aims at the lowest way in any direction, so D is often that of one channel, which repeats from cell to cell. Rates are from harmonic transition-state theory with quantum modes and no thermal expansion, times Skodje and Truhlar's tunnelling factor for a parabolic barrier. A prefactor is one saddle's rate divided by exp(−barrier/kT), so it includes the zero-point energy, which the barrier leaves out. Every method's rate has r²SCAN's prefactor, in which any other mode within 15 cm⁻¹ of zero counts as 15. The modes are the whole cell's, at the search's settings. A site's share of the time includes its vibrations' free energy, and a rate from the lowest site counts only for that site's share. Only the sites and saddles that matter most were converged at 540 eV, and have their own hybrids and modes. The rest keep the search's energies, moved as those moved on average, though a hybrid can reorder them by a few tenths of an eV. A linear fit of ours, of the hybrids' energies to interatomic distances, then picked any further minima of charge +1 that a hybrid might put under the lowest, and up to three of those were converged too. One was passed over if it lay in another relaxed film, or if its own or a neighbour's undoing showed a gain in r²SCAN, or by that fit one of over half its depth in a hybrid. No value is the fit's. It also picked saddles to converge, where their assumed heights made a hybrid's way across seem too low or too high. A step's free energy is never taken as lower than that of either end. Where unconverged minima more than halved D in that way, the weightiest were converged too. A missed hop would make D too low, and a missed deeper site too high. A real film also has rarer and deeper sites than one cell, and other defects that trap, so fewer defects should move more slowly there. A formation energy has the Fermi level at the same method's conduction edge, with the atoms at rest, counts O from ½O₂ and H from ½H₂, and has Kumagai and Oba's correction for a charge's images, as the mean over the cell's converged structures at that charge. The level is the Fermi level at which the lowest forms that were found at the two charges tie, wherever they lie in the cell. It's counted from that edge, so one in the gap is negative. D at the edge is for the Fermi level at the conduction edge, if the proton freely becomes the cell's lowest hydride or, where that was searched, its lowest hydroxyl beside two trapped electrons, which are assumed not to move. It counts H's own three modes in each. A hydride can in fact hop, which may raise it by several decades where the (+1/−1) level is in the gap, while a lower form at −1 would lower it. In, Ga and Zn count as bonded to O within 2.65, 2.35 and 2.5 Å, and to H within 2.45, 2.2 and 2.25. A bond to O is broken or made if it passes that by 0.15 Å on both sides.", "film's_making": "The film is modelled by 7 cubic, periodic and stoichiometric cells of 177 atoms, with no surface and no hydrogen of their own. A learned potential cooled each from a melt, at 30 K/ps from 1,900 to 700 K, at no pressure. Most compositions were cooled more slowly, but those like this one then tend to crystallise. 1 more of this film's cells was dropped for beginning to crystallise. r²SCAN relaxed the cells to zero pressure, though a cube keeps a shear stress of about 1 GPa, and aged them: it put a vacancy (neutral, and +2) or a proton at each O, or a hydride beside each metal atom, relaxed, undid that and relaxed again, and kept any form that was over 0.04 eV lower with no O–O or metal–metal bond. A wider search can still find lower ones. A sputtered or ALD film isn't made so, and its structure may differ.", "known_errors": "In six cells of different compositions, r²SCAN's search went on with more starts at every O and about 70% more hops, but within its limits on which minima it pairs. That moved the barrier by at most 0.04 eV (3%), and D at 300 °C by at most 0.4 of a decade. An anneal by a learned potential, of 32 ps at up to 900 K, then led to a deeper site in two, by 0.12 and 0.18 eV (9 and 15% of the barrier, and about a decade in D), or in all six, by up to 0.5, if changes that span the cell count. In 14 cells the lowest site and the two weightiest saddles were converged again in a cell eight times as large, in r²SCAN at the lower cutoff and with no new search. The heights of 27 saddles moved by 0.12 eV (root mean square; 9% of the mean barrier), and by up to 0.3, while 1 didn't converge. None of those cells was of lowered density. Some of a site's depth in a hybrid may be a gain of the film's that r²SCAN lacks. The remaining tests were of single hops in such films. At the full cutoff and with opposite finite differences, 12 hops' r²SCAN prefactors moved by 0.08 of a decade (root mean square; 20%), but the harmonic approximation itself wasn't tested. At the same structures, 31 r²SCAN barriers differed in VASP by 0.05 eV (root mean square; 6%). Against the RPA at the same structures, 36 barriers of defects with H were on average 12% lower in r²SCAN, and 7 to 8% in HSE06 and DD-PBE0, while HISS's scattered by 12%. For 24 of bare vacancies, the root mean square difference was 5% in HSE06 and DD-PBE0, 10% in r²SCAN and 14% in HISS.", "lab_check": "For H⁺ in crystalline In₂O₃, HSE06's diffusivity at 450 °C was 6 times the measured one, within our bar of 30 times, but its activation energy was 44% (0.21 eV) too high, which misses our bar of 25%. In amorphous InGaZnO₄, HSE06's diffusivity (a geometric mean of eight cells) was off from four measured ones by a factor of 12 (from the logarithms' root mean square), within the bar of 30, being about 12 times too low at 100 °C and 19 times too high at 400. Its activation energy was 54% (0.44 eV) over the slope through those four, which misses the bar of 25%, and the other methods' were 46 to 68% over. The search was widened after the first comparison, in which HSE06 had a factor of 14 and 61%. The four are from one study, by way of a later paper's figure, of films rich in H whose ratio we took to be 1:1:1, and don't lie on one line: deuterium's slope up to 200 °C is 0.89 eV, and H's from 300 °C is 1.29. In crystalline ZnO, where we set no bar as measured slopes disagree, HSE06's diffusivity at 300 °C was about 85 times two measured ones, which traps may lower. Models of films' anneals and transistors' drift that were built on like calculations have missed their tests against measurements.", "cell": {"name": "cell 6", "atoms": "In60 Ga6 Zn6 O105", "side_Å": 13.31, "film's_density_g/cm³": 6.57, "defects_per_cm³": "4e+20"}, "search": "468 relaxations and 370 tried hops (10 of them in the last stage) gave 337 minima and 298 saddles that were kept. Of those, 8 sites and 16 tops were converged at 540 eV and kept, which in r²SCAN at 300 °C have 94% of the defect's time and 84% of the resistance. The main ones are given.", "lowest_sites": [{"site": "O 139 (In3)", "hydrogen": [{"nearest_O_Å": 0.994, "next_O_Å": 1.79, "between_those_O_Å": 2.76, "nearest_O's_metals": "In at 2.18 Å (6 O), In at 2.22 Å (6 O), In at 2.32 Å (6 O)", "Bader_charge_e": 0.62}], "film's_change": {"furthest_move": "O by 0.32 Å"}, "over_the_lowest_eV": {"r²SCAN": 0.0, "HSE06": 0.06, "DD-PBE0": 0.05, "HISS": 0.31, "HSE06, relaxed": 0.05}, "share_of_the_defect's_time_in_r²SCAN": {"100 °C": "87%", "400 °C": "34%"}}, {"site": "O 169 (In2Ga)", "hydrogen": [{"nearest_O_Å": 0.996, "next_O_Å": 1.77, "between_those_O_Å": 2.75, "nearest_O's_metals": "Ga at 1.86 Å (5 O), In at 2.24 Å (6 O)", "Bader_charge_e": 0.62}], "film's_change": {"furthest_move": "Ga by 1.25 Å", "move_over_0.5_Å": "1 Ga and 5 O", "bonds_broken": "2 In–O and 1 Ga–O", "bonds_made": "3 In–O and 1 Ga–O"}, "over_the_lowest_eV": {"r²SCAN": 0.16, "HSE06": 0.0, "DD-PBE0": 0.0, "HISS": 0.0, "HSE06, relaxed": 0.0}, "share_of_the_defect's_time_in_r²SCAN": {"100 °C": "0%", "400 °C": "0%"}}], "lowest_way_across_in_r²SCAN": {"steps": 16, "sites": "O 97 (In4), O 112 (In4), O 175 (In3), O 128 (In2Zn2), O 159 (In2Zn2), O 80 (In2Zn2), O 86 (In3Zn), O 120 (In4), O 97 (In4)"}, "limiting_steps": [{"step": "the proton turns on its O", "top": "a saddle", "sites": ["In4"], "H_moves_Å": 2.22, "film's_change": {"furthest_move": "O by 0.76 Å", "move_over_0.5_Å": "2 O"}, "hydrogen": [{"nearest_O_Å": 0.968, "next_O_Å": 2.18, "between_those_O_Å": 2.87, "nearest_O's_metals": "In at 2.17 Å (5 O), In at 2.27 Å (6 O), In at 2.46 Å (6 O)", "Bader_charge_e": 0.57}], "atoms_within_3.5_Å_of_the_moving_H_xyz": "H 0.00 0.00 0.00; O -0.81 0.52 -0.12; O 1.62 -0.28 -1.43; In 1.19 1.80 -0.78; O -0.16 -2.14 -1.01; In -2.06 -1.00 0.80; O 1.75 1.24 1.22; In 1.74 -2.02 -0.09; In -1.87 2.33 0.73; O 1.78 -1.72 1.95; In 0.53 -1.56 -2.93; O 0.21 3.37 0.32; O -1.06 2.08 2.61", "imaginary_wavenumber_cm⁻¹": 517, "over_the_lowest_site_eV": {"r²SCAN": 1.22, "HSE06": 1.23, "DD-PBE0": 1.23, "HISS": 1.47, "HSE06, relaxed": 1.23}, "prefactor_from_r²SCAN's_lowest_site_THz": {"100 °C": 25.0, "200 °C": 25.0, "300 °C": 25.0, "400 °C": 26.0}, "share_of_the_network's_resistance_in_r²SCAN": {"100 °C": "49%", "400 °C": "20%"}}, {"step": "the proton turns on its O", "top": "a saddle", "sites": ["In3Zn"], "H_moves_Å": 2.11, "film's_change": {"furthest_move": "O by 0.64 Å", "move_over_0.5_Å": "2 O and 1 In", "bonds_broken": "3 In–O", "bonds_made": "2 In–O"}, "hydrogen": [{"nearest_O_Å": 0.964, "next_O_Å": 2.47, "between_those_O_Å": 3.27, "nearest_O's_metals": "Zn at 2.01 Å (5 O), In at 2.18 Å (6 O), In at 2.44 Å (6 O)", "Bader_charge_e": 0.56}], "atoms_within_3.5_Å_of_the_moving_H_xyz": "H 0.00 0.00 0.00; O 0.35 -0.63 0.64; Zn -0.25 0.37 2.28; O -1.57 0.06 -1.91; In 0.26 0.88 -2.31; O -1.71 1.40 1.26; In 0.01 -2.68 -0.02; O -0.36 2.47 -1.00; In -2.50 1.59 -0.70; O 2.19 0.12 -2.18; In 2.42 -1.15 1.83; O 2.92 0.83 1.64; O 1.15 -2.62 -2.00", "imaginary_wavenumber_cm⁻¹": 213, "over_the_lowest_site_eV": {"r²SCAN": 1.21, "HSE06": 1.27, "DD-PBE0": 1.28, "HISS": 1.62, "HSE06, relaxed": 1.26}, "prefactor_from_r²SCAN's_lowest_site_THz": {"100 °C": 14.0, "200 °C": 13.0, "300 °C": 13.0, "400 °C": 13.0}, "share_of_the_network's_resistance_in_r²SCAN": {"100 °C": "10%", "400 °C": "17%"}}, {"step": "the proton moves to another O", "top": "a saddle", "sites": ["In4", "In4"], "H_moves_Å": 2.08, "film's_change": {"furthest_move": "O by 0.63 Å", "move_over_0.5_Å": "1 O", "bonds_made": "1 In–O"}, "hydrogen": [{"nearest_O_Å": 1.201, "next_O_Å": 1.22, "between_those_O_Å": 2.39, "nearest_O's_metals": "In at 2.05 Å (5 O), In at 2.18 Å (5 O), In at 2.31 Å (6 O)", "Bader_charge_e": 0.61}], "atoms_within_3.5_Å_of_the_moving_H_xyz": "H 0.00 0.00 0.00; O 0.17 -0.77 0.91; O -0.51 0.82 -0.75; In -0.35 1.11 1.90; In -0.66 -0.93 -2.08; O -2.29 0.14 1.52; O 1.09 -2.05 -1.74; In -1.79 -1.92 1.25; O -2.40 -1.43 -0.88; In 1.74 -1.99 1.41; O 1.52 1.98 1.73; In -3.20 0.45 -0.45; In -1.02 2.71 -1.58", "imaginary_wavenumber_cm⁻¹": 859, "over_the_lowest_site_eV": {"r²SCAN": 1.24, "HSE06": 1.27, "DD-PBE0": 1.27, "HISS": 1.51, "HSE06, relaxed": 1.27}, "prefactor_from_r²SCAN's_lowest_site_THz": {"100 °C": 420.0, "200 °C": 180.0, "300 °C": 110.0, "400 °C": 77.0}, "share_of_the_network's_resistance_in_r²SCAN": {"100 °C": "10%", "400 °C": "14%"}, "sets_the_barrier_in": ["r²SCAN", "HSE06", "DD-PBE0", "HSE06, relaxed"]}, {"step": "the proton moves to another O", "top": "a saddle", "sites": ["In4", "In4"], "H_moves_Å": 0.84, "film's_change": {"furthest_move": "O by 0.19 Å"}, "hydrogen": [{"nearest_O_Å": 1.232, "next_O_Å": 1.25, "between_those_O_Å": 2.47, "nearest_O's_metals": "In at 2.14 Å (5 O), In at 2.21 Å (6 O), In at 2.25 Å (6 O)", "Bader_charge_e": 0.61}], "atoms_within_3.5_Å_of_the_moving_H_xyz": "H 0.00 0.00 0.00; O 0.11 0.53 1.11; O -0.10 -0.32 -1.20; In -0.69 1.74 -1.49; O 0.77 -2.26 0.55; In -0.92 -1.00 2.19; In 1.46 -1.69 -1.38; In 2.03 1.55 0.73; O 2.62 -0.44 0.03; O -2.10 -1.79 0.68; In -2.01 -1.45 -1.51; O 1.27 2.39 -1.20; O -2.64 0.56 -1.41; O -1.78 2.60 0.14; In -0.92 2.28 2.07; O -2.46 0.70 2.20", "imaginary_wavenumber_cm⁻¹": 982, "over_the_lowest_site_eV": {"r²SCAN": 1.11, "HSE06": 1.18, "DD-PBE0": 1.19, "HISS": 1.51, "HSE06, relaxed": 1.18}, "prefactor_from_r²SCAN's_lowest_site_THz": {"100 °C": 990.0, "200 °C": 410.0, "300 °C": 240.0, "400 °C": 170.0}, "share_of_the_network's_resistance_in_r²SCAN": {"100 °C": "0%", "400 °C": "1%"}, "sets_the_barrier_in": ["HISS"]}], "long-range_barrier_eV": {"r²SCAN": 1.24, "HSE06": 1.27, "DD-PBE0": 1.27, "HISS": 1.51, "HSE06, relaxed": 1.27}, "its_range_across_methods": {"eV": 0.26, "percent_of_their_mean": 20}, "that_barrier_plus_the_lowest_site's_formation_energy_eV": {"r²SCAN": -0.45, "HSE06": -0.36, "DD-PBE0": -0.05, "HISS": -0.05, "HSE06, relaxed": -0.31}, "level_(+1/−1)_between_the_lowest_forms,_with_H⁻_alone_at_−1,_from_the_conduction_edge_eV": {"r²SCAN": 1.23, "HSE06": 1.15, "DD-PBE0": 0.85, "HISS": 0.9, "HSE06, relaxed": 1.12}, "that_level_with_the_lower_of_H⁻_and_a_hydroxyl_beside_two_trapped_electrons_eV": {"r²SCAN": 1.07, "HSE06": 0.99, "DD-PBE0": 0.71, "HISS": 0.89, "HSE06, relaxed": 0.94}, "methods_agree_on_that_one's_sign": true, "note_on_it": "In r²SCAN, HSE06, HISS and relaxed HSE06 it rests on a shallow trap, whose electrons the band may take in a larger cell.", "diffusivity": {"100 °C": {"log10_of_D_in_cm²/s": {"r²SCAN": -17.2, "HSE06": -16.8, "DD-PBE0": -16.9, "HISS": -18.7, "HSE06, relaxed": -16.8}, "range_in_decades": 1.9, "log10_of_D_at_the_edge": "the same", "proton's_over_deuteron's_in_r²SCAN": 1.9}, "200 °C": {"log10_of_D_in_cm²/s": {"r²SCAN": -13.7, "HSE06": -13.5, "DD-PBE0": -13.6, "HISS": -14.8, "HSE06, relaxed": -13.5}, "range_in_decades": 1.2, "log10_of_D_at_the_edge": "the same", "proton's_over_deuteron's_in_r²SCAN": 1.7}, "300 °C": {"log10_of_D_in_cm²/s": {"r²SCAN": -11.6, "HSE06": -11.5, "DD-PBE0": -11.5, "HISS": -12.3, "HSE06, relaxed": -11.4}, "range_in_decades": 0.8, "log10_of_D_at_the_edge": "the same", "proton's_over_deuteron's_in_r²SCAN": 1.6}, "400 °C": {"log10_of_D_in_cm²/s": {"r²SCAN": -10.1, "HSE06": -10.0, "DD-PBE0": -10.1, "HISS": -10.6, "HSE06, relaxed": -10.0}, "range_in_decades": 0.7, "log10_of_D_at_the_edge": "the same", "proton's_over_deuteron's_in_r²SCAN": 1.5}}, "Arrhenius_fit_of_D": {"activation_energy_eV": {"r²SCAN": 1.17, "HSE06": 1.13, "DD-PBE0": 1.13, "HISS": 1.35, "HSE06, relaxed": 1.14}, "log10_of_D0_in_cm²/s": {"r²SCAN": -1.3, "HSE06": -1.6, "DD-PBE0": -1.6, "HISS": -0.4, "HSE06, relaxed": -1.4}}, "notes": ["The defect was undone at 82 minima of charge +1, and the film gained under 0.05 eV at each.", "At 2 of the converged sites and tops the run in relaxed HSE06 failed or moved away, so the HSE06 single point stands in, plus the others' mean change on relaxing."], "run_times": ["rough r²SCAN relaxations of a search, in our DFT code, 79 runs (177 atoms): 40 to 727 s each on 4 vCPUs (AMD EPYC, Intel Xeon).", "rough r²SCAN searches for saddles, from guesses or nudged elastic bands, with their descents, in our DFT code, 120 runs (178 atoms): 650 to 3,574 s each on 4 vCPUs (AMD EPYC, Intel Xeon).", "rough r²SCAN searches for saddles, from guesses or nudged elastic bands, with their descents, in our DFT code, 10 runs (178 atoms): 159 to 1,127 s each on 8 vCPUs (AMD EPYC, Intel Xeon).", "rough r²SCAN relaxations of a search, in our DFT code, 9 runs (177 atoms): 28 to 140 s each on 8 vCPUs (AMD EPYC, Intel Xeon).", "r²SCAN relaxation and single point, in our DFT code, 10 runs (178 atoms): 12 to 15 s each on one H200.", "single points in HSE06, DD-PBE0, HISS, with the search for lower states, in our DFT code, 18 runs (178 atoms): 39 to 62 s each on one H200.", "HSE06 relaxation and single point, in our DFT code, 10 runs (178 atoms): 21 to 31 s each on one H200.", "the whole cell's rough r²SCAN force constants, by finite differences, in our DFT code, 18 runs (178 atoms): 141 to 154 s each on one H200.", "single points in HSE06, DD-PBE0, HISS, with the search for lower states, in our DFT code, 6 runs (178 atoms): 41 to 48 s each on one H100.", "r²SCAN saddle search and single point, in our DFT code, 10 runs (178 atoms): 13 to 19 s each on one H200.", "HSE06 saddle search and single point, in our DFT code, 10 runs (178 atoms): 30 to 86 s each on one H200.", "the molecule H₂ in each method, in our DFT code (2 atoms): 65 s on one H200.", "r²SCAN saddle search and single point, in our DFT code, 4 runs (178 atoms): 258 to 478 s each on 8 vCPUs (AMD EPYC, Intel Xeon).", "HSE06 saddle search and single point, in our DFT code, 4 runs (178 atoms): 34 to 37 s each on one H100.", "the whole cell's rough r²SCAN force constants, by finite differences, in our DFT code, 4 runs (178 atoms): 170 to 214 s each on one H100."]}